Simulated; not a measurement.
{"formula": "Y6Au2Se3S", "space_group": "C2/m", "property": "band gap", "method": {"name": "HSE06, without phonons or spin–orbit coupling, but for the values that name the coupling", "program": "dft", "known_error": "In our tests HSE06 closed several narrow gaps, of up to 0.3 eV, and an optical one of 0.75 eV. A zero can also be false where the real crystal has a lower symmetry."}, "notes": ["The calculation keeps the crystal's symmetry, so it could miss a gap that needs orbitals or charges to order, or atoms to pair."], "values": {"band_gap_eV": 0.0, "band_gap_with_spin_orbit_eV": 0.0}, "structure": {"cell": {"a": 18.295, "b": 3.986, "c": 8.389, "beta": 107.81}, "sites": [["Y", "4i", 0.1606, 0, 0.1014], ["Y", "4i", 0.1671, 0, 0.6079], ["Y", "4i", 0.4921, 0, 0.2556], ["Au", "4i", 0.3229, 0, 0.1365], ["Se", "2a", 0, 0, 0], ["Se", "4i", 0.3402, 0, 0.6472], ["S", "2c", 0, 0, 0.5]], "relaxed_in": "r²SCAN", "starting_structure": "a calculated one from the Alexandria database"}, "ground_state": {"method": "r²SCAN", "program": "dft", "energy_above_hull_meV_per_atom": 32, "band_gap_eV": 0.0, "band_gap_with_spin_orbit_eV": 0.0, "magnetic_order": "none"}, "notes_on_the_results": {"notes": ["When HSE06 is made self-consistent with spin–orbit coupling, there is still no gap."]}, "run_times": {"this_property": ["HSE06 single point with band energies (12 atoms, 80 k-points, bands at 11 k-points): 52 s on 16 vCPUs (AMD EPYC).", "r²SCAN+SOC single point with band energies (12 atoms, 96 k-points, with a search for the band edges over many further k-points): 79 s on 16 vCPUs (AMD EPYC).", "HSE06+SOC single point with band energies (12 atoms, 80 k-points, bands at 3 k-points): 4.8 min on 32 vCPUs (AMD EPYC).", "Together these used 3.1 vCPU-hours."]}}